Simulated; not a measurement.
{"formula": "La5Mg2Mn3O15", "space_group": "P-1", "property": "band gap", "method": {"name": "HSE06, without phonons or spin–orbit coupling", "program": "dft", "known_error": "In our tests on 44 magnetic insulators of 3d metals, HSE06 missed the measured gap, mostly an edge of absorption, by 0.7 eV on average, and was usually too wide."}, "notes": ["The remaining notes are on the crystal's structure and ground state.", "r²SCAN+U can choose the wrong magnetic order, or give one to a crystal that really has none."], "structure": {"cell": {"a": 7.774, "b": 9.429, "c": 9.546, "alpha": 81.16, "beta": 66.27, "gamma": 66.59}, "sites": [["La", "2i", 0.0471, 0.3003, 0.1017], ["La", "2i", 0.1494, 0.8991, 0.3021], ["La", "2i", 0.2502, 0.4993, 0.4992], ["La", "2i", 0.3478, 0.1018, 0.6995], ["La", "2i", 0.4496, 0.6981, 0.8989], ["Mg", "2i", 0.1006, 0.5995, 0.1996], ["Mg", "2i", 0.3003, 0.8003, 0.5997], ["Mn", "1a", 0, 0, 0], ["Mn", "1d", 0.5, 0, 0], ["Mn", "2i", 0.1996, 0.2002, 0.4009], ["Mn", "2i", 0.3992, 0.4009, 0.7997], ["O", "2i", 0, 0.182, 0.8815], ["O", "2i", 0.0182, 0.3218, 0.5823], ["O", "2i", 0.0278, 0.7906, 0.636], ["O", "2i", 0.1717, 0.4115, 0.763], ["O", "2i", 0.1799, 0.8791, 0.8193], ["O", "2i", 0.2002, 0.0185, 0.5192], ["O", "2i", 0.2005, 0.381, 0.2808], ["O", "2i", 0.2201, 0.5211, 0.9803], ["O", "2i", 0.2305, 0.9888, 0.0379], ["O", "2i", 0.3732, 0.61, 0.1626], ["O", "2i", 0.3804, 0.0786, 0.2199], ["O", "2i", 0.3982, 0.2187, 0.9189], ["O", "2i", 0.4002, 0.5833, 0.6804], ["O", "2i", 0.4209, 0.7211, 0.3802], ["O", "2i", 0.4273, 0.1896, 0.4371]], "relaxed_in": "r²SCAN+U (U = 1.7 eV on Mn)", "starting_structure": "a calculated one from the Materials Project"}, "values": {"band_gap_eV": 1.3, "gap_type": null, "least_direct_gap_eV": null, "sizes_of_the_largest_moments_within_atomic_spheres_μB": {"Mn": 3.86}}, "ground_state": {"method": "r²SCAN+U", "program": "dft", "energy_above_hull_meV_per_atom": 1, "band_gap_eV": 0.79, "magnetic_order": "antiferromagnetic"}, "notes_on_the_results": {"notes": ["Whether the gap is direct is left open, since the calculated cell, of 100 atoms, is nearly 10 copies of a smaller one, whose bands it folds together."]}, "run_times": {"this_property": ["HSE06 single point with band energies (100 atoms, 4 k-points, bands at 1 k-point, spin-polarised): 3.3 min on 32 vCPUs (Intel Xeon)."]}}